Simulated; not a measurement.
{"formula": "Y2O2Te", "space_group": "I4/mmm", "property": "point defect", "of": {"defect": "N on Te's site"}, "method": {"name": "r²SCAN supercell at one k-point, searched from several starting structures in PBEsol, corrected for its size, and set against HSE06's band edges", "program": "VASP 6.6.1, with our DFT code for the band edges and the permittivity, and pydefect 0.10.1 for the correction", "known_error": "Twenty-four acceptors' levels were 0.26 eV from measured ones on average, and mostly too deep; formation energies were 0.5 eV off for Schottky and Frenkel pairs, nearly all in halides, and a like calculation of neutral oxygen vacancies was 0.8 eV off."}, "notes": ["Charges from +1 to −1 were calculated, in a supercell of 60 atoms whose images lie 11.1 Å apart. There, at one mean-value k-point, away from Γ, VASP relaxed twelve defect structures with PBEsol, and then, with r²SCAN, the best at each charge that the defect held. A relaxation stops, often at its first step in the second functional, once it is predicted to gain under 4 meV more in the first or 8 meV in the second, and that gain is counted. One that runs out of steps may have up to 50 meV left. The size correction (after Kumagai and Oba) uses a static permittivity of 14 to 28 by axis.", "N₂ and O₂ are taken as no richer than at 1000 K and 1 bar, and all else is at 0 K.", "The remaining notes are on the crystal's structure and ground state.", "The gap in r²SCAN is typically 20 to 30% too narrow, by our tests."], "caution": "Some of these results are doubtful; see the notes after them.", "values": {"host_band_gap_eV": 1.65, "stable_charges": [1, 0, -1], "transition_levels": [{"charges": "+1/0", "above_valence_band_eV": 1.34, "below_conduction_band_eV": 0.31, "kind": "electron localised at the defect"}, {"charges": "0/-1", "above_valence_band_eV": null, "below_conduction_band_eV": null}], "formation_energy_with_fermi_level_at_valence_band_top_eV": {"+1": 1.32, "0": 2.66, "-1": 4.25}, "formation_energy_with_fermi_level_in_mid_gap_eV": 2.15, "growth_for_these_energies": {"favours_the_defect": "most", "chemical_potentials_from_elements_at_0_K_eV": {"N": -1.03, "Te": -1.45}, "in_equilibrium_with": ["N₂ gas at 1000 K and 1 bar", "solid Y₂O₃ from the Materials Project", "solid YN from the Materials Project"]}, "unpaired_electrons": {"+1": 0, "0": 1, "-1": 0}}, "structure": {"cell": {"a": 3.924, "c": 12.464}, "sites": [["Y", "4e", 0, 0, 0.3367], ["O", "4d", 0, 0.5, 0.25], ["Te", "2a", 0, 0, 0]], "relaxed_in": "r²SCAN", "starting_structure": "a calculated one from the Materials Project"}, "ground_state": {"method": "r²SCAN", "program": "our DFT code", "energy_above_hull_meV_per_atom": 0, "magnetic_order": "none"}, "notes_on_the_results": {"notes": ["Aligned by the mean electrostatic potential, HSE06's valence-band top lies 0.23 eV below r²SCAN's, and its conduction-band bottom 0.01 eV below r²SCAN's, whose gap is 1.43 eV with the supercell's settings. These values leave out spin–orbit coupling, which narrows the ground state's gap by 0.02 eV. Unless it is said below, a deep level stays put while those edges move, so its depth changes by that edge's shift.", "At the level (+1/0) the electron is localised in an antibonding orbital around one N (one with 1 Te neighbour). Its energy is taken from the orbital that it fills, in the distorted cell with that orbital empty, since r²SCAN would spread it out, and moves with the conduction-band bottom from r²SCAN to HSE06. The level (0/−1) isn't settled, since if the localised electron comes out too deep, it comes out too near the conduction band. The crossing (+1/−1) doesn't depend on that, and lies 1.46 eV above the valence-band top.", "At a charge of −1, it has 4 Y at 2.17 to 3.56 Å, 2 Te at 3.25 to 3.44 Å and 4 O at 3.36 to 3.47 Å, where Te had 10 Y at 3.44 to 4.20 Å, 8 O at 3.68 Å and 4 Te at 3.92 Å (of which 6 Y are now 3.82 to 4.69 Å away, 4 O are now 4.33 to 4.43 Å away and 2 Te are now 4.46 to 4.61 Å away), and lies 1.4 Å off the site. At a charge of +1, it has 2 Te at 2.14 to 3.98 Å, 4 Y at 2.52 to 2.89 Å and 2 O at 3.13 Å, where Te had 10 Y at 3.44 to 4.20 Å, 8 O at 3.68 Å and 4 Te at 3.92 Å (of which 6 Y are now 4.65 to 5.05 Å away, 6 O are now 4.03 to 5.06 Å away and 2 Te are now 4.36 to 5.49 Å away), and lies 2.1 Å off the site. At a charge of 0 the defect has the localised electron. 39% of its orbital is on one N, with 36% in all on two Te, up to 6.3 Å away. The N's bond to Te, of 2.14 Å, lengthens by 0.45 Å.", "These further numbers aren't settled. The distortion that traps the electron costs 0.99 eV, so that its light would peak at 0.35 eV.", "These numbers aren't settled, and are only for information. Counted from the valence-band top, the runs put the level (0/−1) at 1.59 eV.", "The charge 0 is stable by only 0.13 eV, which is within this method's error, so it may not be stable at all. At a charge of +1 it has moved so far that it is really an interstitial beside a vacancy. Only the nearest neighbours are listed, so longer bonds may be left out."]}, "run_times": {"this_property": ["Our DFT code, r²SCAN single point (5 atoms, 100 k-points): 4 s on 4 vCPUs (AMD EPYC).", "Our DFT code, HSE06 single point with band energies (5 atoms, 147 k-points, bands at 4 k-points): 6.1 min on 16 vCPUs (AMD EPYC).", "Our DFT code, r²SCAN single point with band energies (5 atoms, 243 k-points, bands at 4 k-points): 5 s on 4 vCPUs (AMD EPYC).", "Our DFT code, r²SCAN DFPT Γ-point phonons, permittivity and Born charges with their ground state (5 atoms, 147 k-points, further k-points of its own for the field's response): 34 s on 4 vCPUs (AMD EPYC).", "pydefect, finite-size charge corrections, 14 runs: 2 to 8 s each on 4 vCPUs, summing to 48 s.", "Its runs, timed or not, include those on the perfect crystal, and any on an element, but not those behind its hull of competing phases."]}}